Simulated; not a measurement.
{"formula": "Ga2O3", "space_group": "Cmc2_1", "property": "refractive index and optical absorption", "method": {"name": "r²SCAN by independent particles, moved to HSE06's gap, without excitons, local fields, phonons or spin–orbit coupling", "program": "dft", "known_error": "In our tests on 54 crystals with direct gaps over 1.2 eV, it missed the refractive index measured below the gap by 3% on average, while Abbe numbers were about a quarter too high, and absorption near the edge was often only half the measured."}, "notes": ["The remaining notes are on the crystal's structure and ground state.", "The gap in r²SCAN is typically 20 to 30% too narrow, by our tests."], "caution": "The crystal's structure or ground state is in some doubt; see the notes after the results.", "values": {"refractive_index_at_long_wavelengths": 1.68, "electronic_permittivity": 2.83, "refractive_index_at_589_nm": 1.71, "refractive_index_at_589_nm_by_polarisation": {"along a": 1.72, "along b": 1.69, "along c": 1.72}, "birefringence_at_long_wavelengths": 0.031, "birefringence_at_589_nm": 0.031, "abbe_number": 38, "onset_of_direct_absorption_at_1_per_μm_eV": 4.43, "onset_above_band_gap_eV": 0.08, "onset_of_direct_absorption_at_10_per_μm_eV": 5.36, "direct_absorption_at_589_nm_per_μm": 0, "efficiency_of_an_ideal_solar_cell_0.5_μm_thick_by_direct_absorption_percent": 0.0}, "measured": ["Measured on Ga2O3 (β, C2/m): electronic permittivity 3.57.", "Measured on Ga2O3 (β, C2/m): electronic permittivity 3.6.", "Measured on Ga2O3 (C2/m): electronic permittivity 3.61.", "Measured on Ga2O3 (C2/m): refractive index 1.92 (at 589 nm).", "Measured on Ga2O3 (C2/m): refractive index 1.93.", "Measured on Ga2O3 (C2/m): refractive index 1.84 (single crystal, at 980 nm, lower of two values).", "Measured on Ga2O3 (β, C2/m): refractive index 1.89.", "Measured on Ga2O3 (β, C2/m): refractive index 1.95 (at 589 nm).", "Measured on Ga2O3 (β, C2/m): refractive index 1.95 (at 800 nm, approximate, anisotropy very small)."], "structure": {"cell": {"a": 9.959, "b": 5.671, "c": 5.073}, "sites": [["Ga", "8b", 0.1636, 0.1654, 0], ["O", "4a", 0, 0.2419, 0.103], ["O", "8b", 0.2132, 0.1251, 0.6508]], "relaxed_in": "r²SCAN", "starting_structure": "a calculated one from the Alexandria database"}, "ground_state": {"method": "r²SCAN", "program": "dft", "energy_above_hull_meV_per_atom": 98, "magnetic_order": "none"}, "notes_on_the_results": {"notes": ["Every transition is moved up by 1.17 eV, which makes the least direct gap 4.35 eV, as in HSE06. That is also its band gap.", "The transition across r²SCAN's least direct gap, at Γ, is allowed: its Kane energy 2|p|²/m is 1.31 eV, as a mean over polarisations (0.00 along a, 3.9 along b and 0.00 along c).", "Some polarisation reaches 1 per μm at 4.36 eV, and at 4.86 eV all of them do, a spread of 0.50 eV. By axis, it is first reached at 4.86 eV along a, 4.36 eV along b and 4.54 eV along c.", "Up to 11 eV, the mean ε₂, smoothed by 0.1 eV, has a peak of 2.0 at 9.1 eV.", "The onsets share the error of HSE06's gap. In our tests on crystals other than halides to which it gave 4 to 6 eV, HSE06 missed 14 measured band gaps by 0.4 eV on average, nearly always too narrow, and 28 edges of absorption by as much, either way.", "The remaining notes are on the crystal's structure and ground state.", "The crystal lies 98 meV per atom above another structure of this formula, a measured one (COD 2004987) in space group C2/m."]}, "run_times": {"this_property": ["HSE06 single point with band energies (10 atoms, 36 k-points, bands at 3 k-points): 6 s on 16 vCPUs (AMD EPYC).", "r²SCAN single point with independent-particle optics (10 atoms, 120 k-points, 60-point k-mesh for the optics, 76 bands, k·p interpolation between the k-points): 42 s on 4 vCPUs (Intel Xeon).", "r²SCAN single point with independent-particle optics (10 atoms, 120 k-points, 1 k-point for the optics, 17 empty bands): 19 s on 4 vCPUs (Intel Xeon).", "Together these used 5.7 vCPU-minutes."]}}